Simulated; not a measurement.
{"what": "The passage of one Mo atom through monolayer h-BN with a single B vacancy, at 4% biaxial tension.", "series": ["Metals through monolayer h-BN with a single B vacancy, at 4% biaxial tension (the metal changes)", "Mo through monolayer h-BN with a single B vacancy, under biaxial tension (the strain changes)"], "method": "Plane-wave PAW DFT in our DFT code, with a smooth cutoff about 510 eV, Gaussian smearing of 0.01 eV, a dipole correction and a search for lower electronic states at each minimum and top. Structures, and every value that names no other method, are from r²SCAN+rVV10 on Γ alone, at its own lattice constant. The values of HSE06+rVV10, rev-vdW-DF2, RPBE are single points at those structures, and not their own minima or saddles. HSE06's rVV10 has our DFT code's own fitted damping. RPBE has no dispersion. The periodic cell is neutral, with one guest, and the sheet free-standing, with no substrate, metal film or field. Energies are static, with no zero-point or thermal terms, and with collinear spin and no spin–orbit coupling.", "search": "The learned potential PET-MAD-S 1.6 proposed the structures: it dropped the atom on up to ten spots of each face (or of one, where they're alike) and put it at 16 random places in the sheet, all within 2.3 Å of the defect's middle, and relaxed 1 way through, of which 1 had its minima relaxed in DFT. The minima and tops given here were then relaxed in r²SCAN+rVV10, with every atom free and the cell fixed, the tops by a climbing elastic band. The atom was also dropped into the widest channel in r²SCAN+rVV10 itself. The path is the lowest over all those hops, which may be joined through copies by symmetry. Hops that looked far lower than the highest weren't climbed. No path was tried on which the atom stays behind in place of one of the sheet's, so a lower route may exist.", "lab_check": "The barriers are unchecked, as we found no measured one for a metal's passage through a known opening. Against related measurements, mostly on supported sheets or bulk crystals, r²SCAN+rVV10 missed two of our marks. Taking a top under the free atom's energy plus 0.3 eV as passable, it gave 4 of 5 reported outcomes (3 of them inferred with DFT's help), but not the only one that was blocked, Au at bilayer silica. For K on graphene it gave a binding 46% (0.46 eV) stronger, and a height just over 7% lower, than those on graphite, against marks of 25% and 7%. It met our marks on 6 bond lengths in graphene's holes (1.2% off on average; 4 are EXAFS fits of N-doped carbon powders) and on adatoms' sites and magnetism (5 of 6 right, but not Co's site).", "known_errors": "The search can miss a lower path or minimum. A second one, with other random starts and twice the effort, moved 5 of 58 random cases' barriers by over 0.1 eV: one down by 0.4 eV (53%), and four up by 8 to 14%. Another learned potential led DFT to a barrier over 0.1 eV lower in 2 of 27 (by 4 to 5%), and to such a deeper minimum in 1 of 28 (by 7% of its binding). Cells about twice as large moved 10 barriers by 0.05 eV on average (1.5% of their mean, but 45% of the smallest), and their binding energies by up to 7%, though the cases that depend most on the k-mesh weren't among them. In 4 cases VASP, on the same structures, differed by up to 0.02 eV in the barrier (at most 8%) and up to 0.13 eV in the binding energy (29% of that one).", "definitions": "A minimum counts if the guest has pulled none of the sheet's atoms from its place and lies within 3.1 Å of the defect's axis, or else only where no other was found. A landing is the lowest such one that an atom dropped from that side relaxed into, which can lie within the sheet, or at which the proposed paths stopped at over 0.5 Å from the middle on that side, if the way from there has the same top. A barrier is the path's top over that landing, so it leaves out the energy to get away again afterwards. The binding energy is the free atom's and the empty sheet's, less that of the deepest minimum that counts, which needn't lie on the path. A height is over the sheet's middle plane, as that lies about the atom. The solid metal is bcc Mo.", "empty_sheet": {"cell": "N36B35", "unstrained_lattice_constant_A": 2.499, "faces_are_alike": true, "widest_straight_channel_radius_to_the_nuclei_A": 1.78, "buckling_A": 0.0, "cell_moment_muB": {"r²SCAN+rVV10": 1.0, "HSE06+rVV10": 1.0, "rev-vdW-DF2": 1.0, "RPBE": 1.0}, "highest_filled_and_lowest_empty_level_from_the_upper_vacuum_eV": {"r²SCAN+rVV10": [-6.18, -4.76], "HSE06+rVV10": [-6.73, -4.4]}, "about": "This is the lowest form that was found from starts near the plain cut. One whose atoms have hopped to other sites could be lower.", "largest_move_as_the_opening_relaxed_A": 0.3}, "free_atom_moment_muB": {"r²SCAN+rVV10": 6.0, "HSE06+rVV10": 6.0, "rev-vdW-DF2": 6.0, "RPBE": 6.0}, "outcome": "In r²SCAN+rVV10 the opening holds the atom 9.2 eV more tightly than the perfect sheet does, so getting away costs more than passing.", "energies": {"barrier_from_above_eV": {"r²SCAN+rVV10": 1.08, "HSE06+rVV10": 0.95, "rev-vdW-DF2": 1.0, "RPBE": 1.21}, "binding_energy_eV": {"r²SCAN+rVV10": 9.47, "HSE06+rVV10": 9.73, "rev-vdW-DF2": 10.01, "RPBE": 8.89}, "top_over_the_free_atom_eV": {"r²SCAN+rVV10": -8.38, "HSE06+rVV10": -8.78, "rev-vdW-DF2": -9.01, "RPBE": -7.67}, "deepest_minimum_over_the_solid_metal_eV": {"r²SCAN+rVV10": -3.48}, "top_over_the_solid_metal_eV": {"r²SCAN+rVV10": -2.39}, "deepest_minimum_over_an_adatom_on_the_perfect_sheet_eV": {"r²SCAN+rVV10": -9.2, "HSE06+rVV10": -9.48, "rev-vdW-DF2": -9.73, "RPBE": -9.01}, "top_over_an_adatom_on_the_perfect_sheet_eV": {"r²SCAN+rVV10": -8.11, "HSE06+rVV10": -8.53, "rev-vdW-DF2": -8.73, "RPBE": -7.79}}, "agreement": {"barrier_from_above": "The 4 functionals span 0.26 eV (24% of r²SCAN+rVV10's value), and agree on the sign.", "binding_energy": "The 4 functionals span 1.12 eV (12% of r²SCAN+rVV10's value), and agree on the sign.", "top_over_the_free_atom": "The 4 functionals span 1.34 eV (16% of r²SCAN+rVV10's value), and agree on the sign."}, "rates": {"about": "log₁₀ of the passages a second of an atom at the upper landing, by Arrhenius's law with an assumed, and not calculated, attempt frequency of 10¹³ per second. It leaves out getting away on the far side, and the atom's leaving by easier ways.", "at_100_C": {"r²SCAN+rVV10": -1.6, "HSE06+rVV10": 0.2, "rev-vdW-DF2": -0.5, "RPBE": -3.3, "spread_in_decades": 3.5}, "at_400_C": {"r²SCAN+rVV10": 4.9, "HSE06+rVV10": 5.9, "rev-vdW-DF2": 5.5, "RPBE": 3.9, "spread_in_decades": 1.9}}, "landing_from_above": {"height_A": 1.0, "nearest_neighbours_A": {"N": [1.95, 1.95, 1.95]}, "guest_hirshfeld_moment_muB": 2.55, "guest_bader_charge_e": 1.45, "largest_move_of_a_sheet_atom_A": 0.21, "cell_moment_muB": {"r²SCAN+rVV10": 3.0, "HSE06+rVV10": 3.0, "rev-vdW-DF2": 3.0, "RPBE": 3.0}, "highest_filled_and_lowest_empty_level_from_the_upper_vacuum_eV": {"r²SCAN+rVV10": [-4.46, -1.96], "HSE06+rVV10": [-5.14, -1.81]}}, "top_of_the_path": {"height_A": 0.0, "nearest_neighbours_A": {"N": [1.87, 1.87, 1.87]}, "guest_hirshfeld_moment_muB": 2.37, "guest_bader_charge_e": 1.52, "largest_move_of_a_sheet_atom_A": 0.11, "cell_moment_muB": {"r²SCAN+rVV10": 3.0, "HSE06+rVV10": 3.0, "rev-vdW-DF2": 3.0, "RPBE": 3.0}, "highest_filled_and_lowest_empty_level_from_the_upper_vacuum_eV": {"r²SCAN+rVV10": [-3.96, -2.28], "HSE06+rVV10": [-4.6, -2.13]}, "energy_of_bending_the_sheet_alone_eV": 0.64}, "path": {"about": "From above to below, in r²SCAN+rVV10. Energies count from the landing from above, and the images' include the smearing's entropy.", "steps": [{"minimum_eV": 0.0, "height_A": 1.0, "nearest_neighbours_A": {"N": [1.95, 1.95, 1.95]}}, {"hop": "climbed", "top_eV": 1.08, "images_height_A": [1.0, 0.73, 0.0, -0.75, -1.0], "images_eV": [0.0, 0.22, 1.08, 0.2, 0.0], "images_cell_moment_muB": [3.0, 3.0, 3.0, 3.0, 3.0]}, {"minimum_eV": 0.0, "height_A": -1.0, "nearest_neighbours_A": {"N": [1.95, 1.95, 1.95]}}], "crosses_this_far_from_the_axis_A": 0.0}, "structures": {"about": "Cartesian positions in Å, from r²SCAN+rVV10, of the guest and of 24 of the sheet's atoms about its way.", "cell": [[15.596, 0.0, 0.0], [-7.798, 13.507, 0.0], [0.0, 0.0, 14.0]], "empty": ["N 1.55 -0.91 0.00", "B -1.35 2.31 0.00", "N -0.01 1.80 0.00", "N -1.32 3.81 0.00", "B 1.33 -2.32 0.00", "N 2.64 -3.05 0.00", "B 2.66 0.01 0.00", "N 3.95 -0.76 0.00", "B 1.34 2.30 0.00", "N 2.62 1.51 0.00", "B 0.00 4.53 0.00", "N 1.31 3.80 0.00", "B 3.93 -2.27 0.00", "B 3.91 2.26 0.00", "N -3.95 -0.76 0.00", "B -3.92 -2.26 0.00", "N -2.63 -3.04 0.00", "B -2.66 0.02 0.00", "N -1.54 -0.89 0.00", "B -3.92 2.26 0.00", "N -2.62 1.52 0.00", "B 0.00 -4.52 0.00", "B -1.32 -2.31 0.00", "N 0.00 -3.03 0.00"], "landing_from_above": ["Mo 0.00 0.00 1.09", "N 1.50 -0.87 0.19", "B -1.32 2.34 0.06", "N 0.00 1.73 0.20", "N -1.32 3.82 -0.02", "B 1.36 -2.31 0.06", "N 2.64 -3.05 -0.02", "B 2.69 -0.02 0.06", "N 3.97 -0.76 -0.02", "B 1.32 2.34 0.06", "N 2.61 1.51 0.06", "B 0.00 4.54 -0.02", "N 1.32 3.82 -0.02", "B 3.93 -2.27 -0.02", "B 3.91 2.26 0.02", "N -3.97 -0.76 -0.02", "B -3.93 -2.27 -0.02", "N -2.64 -3.05 -0.02", "B -2.69 -0.02 0.06", "N -1.50 -0.87 0.19", "B -3.91 2.26 0.02", "N -2.61 1.51 0.07", "B 0.00 -4.51 0.02", "B -1.36 -2.31 0.06", "N 0.00 -3.02 0.06"], "top_of_the_path": ["Mo 0.00 0.00 0.00", "N 1.62 -0.94 0.00", "B -1.34 2.40 0.00", "N 0.00 1.87 0.00", "N -1.34 3.86 0.00", "B 1.41 -2.36 0.00", "N 2.68 -3.09 0.00", "B 2.75 -0.04 0.00", "N 4.01 -0.77 0.00", "B 1.34 2.40 0.00", "N 2.62 1.51 0.00", "B 0.00 4.57 0.00", "N 1.34 3.86 0.00", "B 3.96 -2.29 0.00", "B 3.92 2.26 0.00", "N -4.01 -0.77 0.00", "B -3.96 -2.29 0.00", "N -2.68 -3.09 0.00", "B -2.75 -0.04 0.00", "N -1.62 -0.94 0.00", "B -3.92 2.26 0.00", "N -2.62 1.51 0.00", "B 0.00 -4.52 0.00", "B -1.41 -2.36 0.00", "N 0.00 -3.02 0.00"]}, "run_times": ["relaxation with r²SCAN+rVV10 in our DFT code (2 atoms): 4 s on 8 vCPUs (AMD EPYC).", "starting structures, relaxed by the learned potential PET-MAD-S 1.6 (71 atoms): 55 s on 4 vCPUs (AMD EPYC).", "r²SCAN+rVV10 relaxations in our DFT code, with searches for lower electronic states, 17 runs (71 to 72 atoms): 106 to 261 s each on 16 vCPUs (AMD EPYC).", "a search for resting places and paths, by the learned potential PET-MAD-S 1.6 (72 atoms): 330 s on 8 vCPUs (AMD EPYC).", "r²SCAN+rVV10 climbing elastic band in our DFT code, with a search for lower electronic states at its top (72 atoms): 349 s on 16 vCPUs (AMD EPYC).", "single points in our DFT code, with searches for lower electronic states, by r²SCAN+rVV10, rev-vdW-DF2, RPBE, 4 runs (1 to 72 atoms): 44 to 288 s each on 16 vCPUs (AMD EPYC).", "HSE06+rVV10 single point in our DFT code, started from r²SCAN+rVV10's, with searches for lower electronic states, 4 runs (1 to 72 atoms): 12 to 28 s each on one H200.", "single points in our DFT code, with searches for lower electronic states, by r²SCAN+rVV10 (71 atoms): 65 s on 16 vCPUs (AMD EPYC).", "r²SCAN+rVV10 relaxation of the solid metal in our DFT code (1 atoms): 9 s on 8 vCPUs (AMD EPYC)."]}